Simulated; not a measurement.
{"formula": "NpZrS4", "space_group": "C2/m", "property": "Bader charges", "method": {"name": "r²SCAN+rVV10, with Bader's analysis of the density", "program": "our DFT code", "known_error": "In our tests on over 100 crystals, our DFT code's and VASP's mean charges of an element differed by 0.01 e in the median, and by about 0.3 e at most, in perchlorates, where our DFT code's match a calculation with all the electrons."}, "notes": ["A Bader charge is not an oxidation state: in a salt it's usually smaller, and in an alloy it also counts how the atoms share the space.", "Our own script averages the atoms' charges, and gives any maximum of the density on a bond between two like atoms of a non-metal or metalloid to those atoms.", "The values leave out spin–orbit coupling.", "The remaining notes are on the crystal's structure and ground state.", "A partly filled 5f shell has several states in r²SCAN, and a calculation can end in one that is up to 0.1 eV per atom above the lowest, with another gap and another ranking of the magnetic orders.", "The ground state's moments on neptunium are the spins alone, without the orbital moments that spin–orbit coupling brings. The real moments on neptunium, and their order, may be quite different, or they may vanish.", "r²SCAN puts the filled 5f levels of neptunium too high and the empty ones too low, so the real gap may be much wider than r²SCAN's.", "r²SCAN+rVV10 can choose the wrong magnetic order, or give one to a crystal that really has none."], "values": {"mean_charges_e": {"Np": 2.03, "Zr": 2.21, "S": -1.06}, "mean_basin_volumes_Å3": {"Np": 18.9, "Zr": 12.6, "S": 29.8}}, "structure": {"cell": {"a": 11.887, "b": 3.858, "c": 6.707, "beta": 101.37}, "sites": [["Np", "2a", 0, 0, 0], ["Zr", "2d", 0, 0.5, 0.5], ["S", "4i", 0.1187, 0, 0.3848], ["S", "4i", 0.3786, 0, 0.1404]], "relaxed_in": "r²SCAN+rVV10", "starting_structure": "a calculated one from the Alexandria database"}, "ground_state": {"method": "r²SCAN+rVV10", "program": "our DFT code", "energy_above_hull_meV_per_atom": 109, "magnetic_order": "antiferromagnetic"}, "run_times": {"this_property": ["Our DFT code, r²SCAN+rVV10 single point with Bader charges (12 atoms, 144 k-points, spin-polarised): 1.7 min on 16 vCPUs (AMD EPYC)."]}}